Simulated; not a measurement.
{"formula": "CoS", "space_group": "P4/nmm", "property": "magnetic ground state among collinear orders", "method": {"name": "r²SCAN+rVV10", "program": "dft", "known_error": "On metals of V to Ni other than oxides and halides in our tests, it told rightly whether a magnet has a net moment or is an antiferromagnet in 82 of 96, made strong magnets' net moments 14% too large on average, and gave moments to 13 of 22 that have no magnetic order. Its competing phases and elements may have used any of our builds. Put on one zero, their energies agreed within 0.13 meV per atom in nine of ten, but about one magnetic run in fifty ended in another state."}, "notes": ["The moments are spins alone, and a site's is that within a sphere whose radius is about 0.4 of its atom's shortest bond.", "Plain r²SCAN's moments in the antiferromagnetic metals that we tested were about right where the measured ones are large, but 1 to 2 μB too high where those are about 2 μB or less. Plain r²SCAN also gives moments, small or large, to many metals that have no magnetic order.", "Without a U, r²SCAN+rVV10 can turn an insulating sulfide or selenide with moments into a metal, as r²SCAN did GaV₄S₈ in our tests, though most such metals had no gap in HSE06 either."], "caution": "Some of these results are doubtful; see the notes after them.", "values": {"magnetic_order": "antiferromagnetic", "kind_of_order_is_decided_in_this_method": false, "net_moment_μB_per_formula_unit": 0.0, "site_moments_μB": {"Co": [0.53, -0.53]}, "list_of_orders": [{"order": "parallel spins", "energy_meV_per_magnetic_atom": 0}, {"order": "the ground state's order (spins opposed in none of the Co–Co pairs at 2.55 Å and all at 4.82 Å)", "energy_meV_per_magnetic_atom": 0.8}, {"order": "spins opposed in half of the Co–Co pairs at 2.55 Å and all at 4.82 Å (0.8 μB on Co)", "energy_meV_per_magnetic_atom": 26}, {"order": "spins opposed in 1/4 of the Co–Co pairs at 2.55 Å and all at 4.82 Å", "energy_meV_per_magnetic_atom": 27}, {"order": "spins opposed in all of the Co–Co pairs at 2.55 Å and all at 4.82 Å (0.4 μB on Co)", "energy_meV_per_magnetic_atom": 66}]}, "structure": {"origin_choice": 2, "cell": {"a": 3.606, "c": 4.82}, "sites": [["Co", "2a", 0.75, 0.25, 0], ["S", "2c", 0.25, 0.25, 0.2455]], "relaxed_in": "r²SCAN+rVV10", "starting_structure": "a calculated one from the Alexandria database"}, "ground_state": {"method": "r²SCAN+rVV10", "program": "dft", "energy_above_hull_meV_per_atom": 134}, "notes_on_the_results": {"notes": ["By their coarse meshes of k-points, the list's energies can be several meV off.", "The crystal's relaxation began in space group P2_1/m with 4 atoms in the primitive cell, and ended within 0.03 Å of the higher symmetry of space group P4/nmm.", "The crystal lies 134 meV per atom above another structure of this formula, one from our own calculations in space group F-43m.", "The magnetic order is undecided, since the lowest states are too close to rank with confidence. One of them has a net moment of 0.5 μB per formula unit, and the values are for another. Spins are parallel out to 3.61 Å, and opposed in all of the Co–Co pairs at 4.82 Å and in none at 5.10 Å. The spins form alternating (001) layers, 4.8 Å apart.", "This is the lowest state found from 21 collinear starts. The list's distances and energies, per Co, are from rougher runs with fewer k-points, on the structure relaxed from parallel spins. With the two compared states relaxed and with the full k-points, this state lies 0.3 meV per Co below parallel spins. The list leaves out further states, from +27 up."]}}